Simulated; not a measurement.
{"step": "AlF* → Al* + F*", "face": "CoAl(110)", "about": "Part of a network of reactions for the thermal atomic layer deposition of CoAl on itself. The slab was cut from the crystal at rev-vdW-DF2's lattice (a = 2.839 Å), and is 6.2 Å thick, with its lowest 50% of atoms held and Al and Co outermost. It's the face that NiAl and RhAl have lowest in rev-vdW-DF2, and its surface energy is 5% above that of CoAl's own lowest, (210), at the middle of the film's range of chemical potentials. In rev-vdW-DF2's tests of this slab with Cl, CO and an adatom, a finer k-mesh than the energies' moved an energy of adsorption by up to 0.02 eV (0.8%), a wider cell (where the site was the same) by 0.006 eV (0.3%), and more held layers by 0.04 eV (1.9%), where the percentages are of those energies' mean size. The clean slab has no moment in rev-vdW-DF2, but r²SCAN+rVV10 has a magnetic state that is 41 meV an atom lower, which isn't used.", "method": "Plane-wave PAW DFT in our DFT code. rev-vdW-DF2 made the structures and vibrations, from starts that learned potentials proposed, and r²SCAN+rVV10, optB88-vdW and RPBE are single points on those structures. optB88-vdW is close kin to rev-vdW-DF2, so their agreement shows little, and RPBE has no dispersion, so it binds large fragments too weakly. A star marks what is adsorbed. Each fragment is alone in its cell on a clean face, where a film that grows is crowded and rough. Energies are electronic, with no zero-point energy unless they say so. The slab is Al32Co32, with its lowest 32 atoms held, in a cell of 0.91 nm² by 22.5 Å, with a dipole correction. Its k-mesh is 2×2 shifted for structures and 3×3 shifted for energies, which are extrapolated from a Gaussian smearing of 0.2 eV. Each energy had a search for lower electronic states. rev-vdW-DF2's also tested for a magnet, and the other methods have spin only where it found one. Wavenumbers are with the slab held still, so by the reduced mass the stretch of a bond to one of its atoms is too low, by up to about half where that atom is much the lighter. Reactants and products are each at their lowest found, and apart, from runs that aren't among those timed here. Free molecules and solids were relaxed in rev-vdW-DF2 too, in cells and meshes of their own, and each method has one cutoff for them and the slab. Atoms count as bonded within 1.22 times the sum of their covalent radii plus 0.1 Å, and hollows of different stacking aren't told apart.", "search": "The learned potential PET-MAD began 18 scans and 40 guesses with the bonds half made, and refined the lowest, which it also tried at 24 other places. Another learned potential climbed from 32 copies of the lowest tops. DFT tried 2 of the lowest paths, and a lower one may exist. Moves between sites and conformers are taken to be faster than the step. One calculator jumped between all these structures, which is the likely cause of any warning on its trajectory's energy.", "known_errors": ["Against 15 barriers of small molecules on Ru, Rh, Ir and NiAl, derived from measurements (three are those of functionals that match molecular beams, one of them RPBE), the mean absolute error was 0.41 eV (46% of the mean size) in rev-vdW-DF2, 0.50 (55%) in r²SCAN+rVV10, 0.35 (39%) in optB88-vdW and 0.16 (18%) in RPBE. On average rev-vdW-DF2 put the 7 from the gas 0.56 eV (77%) too low, the 5 splittings on the surface 0.29 eV (31%) too low and the 3 recombinations 0.28 eV (22%) too high. In rev-vdW-DF2, 29 differences between them of over 0.2 eV (0.87 on average) were 58% off, and 86% had the right sign. So rev-vdW-DF2 missed our pass mark (0.2 eV and 25%, with differences under 50% off and 85% right in sign). RPBE met it. Trends between faces are barely tested. No measured case had a halogen, a precursor or a large ligand, or was on Mo or a silicide.", "In all 26 whole reactions that were checked against tabulated enthalpies (of metal halides, carbonyls and RuO₄), all four methods put the way from the gaseous precursor to the film too far uphill, by a mean 1.6 to 1.9 eV a molecule (47% to 57% of the mean size). Their spread doesn't show this error, and how it's shared among the steps is unknown.", "A random 162 steps were searched again on PET-MAD alone, about three times as hard and from another seed. In rev-vdW-DF2 its top was over 0.1 eV lower (about 14% of a typical barrier) in 24, and that much higher in 11. Only 10 of the lower ones were converged saddles that lead to the products, and those were at most 0.5 eV lower.", "As a test of the program alone, VASP made r²SCAN+rVV10 single points on the same structures for 1099 steps of smaller fragments without spin. Its barriers differed from our DFT code's by a mean 0.004 eV (0.6% of their mean size), and by at most 0.03."], "outcome": "The top is a saddle that was converged on DFT's forces, with a negative curvature along its mode. DFT relaxations from its two sides gave the structures before and after it. Those could stop at 0.05 eV/Å, so either may be a shelf and no true minimum.", "top_above_the_reactants_eV": {"rev-vdW-DF2": 1.45, "r²SCAN+rVV10": 1.54, "optB88-vdW": 1.42, "RPBE": 1.7, "range": "0.28 eV, 18% of their mean size (0.12 eV without RPBE)"}, "top_above_the_free_molecule_eV": {"rev-vdW-DF2": -1.39, "r²SCAN+rVV10": -1.84, "optB88-vdW": -1.33, "RPBE": -0.85, "range": "0.99 eV, 73% of their mean size (0.51 eV without RPBE)", "signs": "agree"}, "reaction_energy_eV": {"rev-vdW-DF2": 1.36, "r²SCAN+rVV10": 1.38, "optB88-vdW": 1.34, "RPBE": 1.63, "range": "0.29 eV, 20% of their mean size (0.04 eV without RPBE)", "signs": "agree"}, "rates": {"about": "By transition-state theory, at kT/h over the highest in free energy of the top and the two sides, with no tunnelling, diffusion or count of equivalent paths. Where two fragments meet, a constant is per site, and is to be multiplied by both coverages. The adsorbate's atoms vibrate harmonically on a rigid slab, with imaginary modes and those under 50 cm⁻¹ raised to that, which understates the entropy of what is loosely bound.", "°C": [200, 300, 400], "forward": {"rev-vdW-DF2_zero_point_change_to_the_top_eV": -0.02, "rev-vdW-DF2_prefactor_over_the_top_at_300_°C_per_s": "1.9e+12", "log10_rate_constant_per_s": {"rev-vdW-DF2": [-2.9, -0.2, 1.7], "r²SCAN+rVV10": [-3.9, -1.1, 0.9], "optB88-vdW": [-2.6, 0.0, 1.8], "RPBE": [-5.6, -2.4, -0.2], "range": [3.0, 2.4, 2.0], "range_without_RPBE": [1.3, 1.1, 0.9]}}, "backward": {"rev-vdW-DF2_zero_point_change_to_the_top_eV": -0.01, "rev-vdW-DF2_prefactor_over_the_top_at_300_°C_per_s": "4.3e+12", "log10_rate_constant_per_s": {"rev-vdW-DF2": [11.8, 12.0, 12.1], "r²SCAN+rVV10": [11.0, 11.3, 11.5], "optB88-vdW": [11.8, 12.0, 12.1], "RPBE": [12.0, 12.1, 12.2], "range": [1.0, 0.8, 0.7], "range_without_RPBE": [0.8, 0.7, 0.6]}}, "from_the_gas": {"about": "Of an ideal gas that is trapped at every collision, and then either leaves or takes this step, on 15 sites a nm².", "collisions_per_site_and_s_at_10_Pa": [12000.0, 11000.0, 10000.0], "log10_chance_per_collision": {"rev-vdW-DF2": [0.0, 0.0, 0.0], "r²SCAN+rVV10": [0.0, 0.0, 0.0], "optB88-vdW": [0.0, 0.0, 0.0], "RPBE": [0.0, 0.0, 0.0], "range": [0.0, 0.0, 0.0], "range_without_RPBE": [0.0, 0.0, 0.0]}}}, "in_rev-vdW-DF2": {"apart": {"AlF*": "Al to 2 Al and 2 Co", "Al*": "Al to 2 Al and 2 Co", "F*": "F to 1 Al and 1 Co"}, "along_the_path": {"before": {"eV_against_the_top_on_the_structures_mesh": -1.45, "parting_Al1–F2_Å": 1.66, "bonded": "Al to 2 Al and 2 Co"}, "top": {"eV_against_the_top_on_the_structures_mesh": 0.0, "parting_Al1–F2_Å": 2.74, "bonded": "Al to 2 Al and 2 Co; F to 1 Al"}, "after": {"eV_against_the_top_on_the_structures_mesh": -0.03, "parting_Al1–F2_Å": 3.07, "bonded": "Al to 2 Al and 2 Co; F to 1 Al and 1 Co"}}, "at_the_top": {"bonds_to_the_slab_Å": {"Al1–Co(s)": [2.31, 2.33], "Al1–Al(s)": [2.7, 2.74], "F2–Al(s)": [1.78]}, "bader_charge_e": 0.04, "bader_charges_e": {"Al1": 0.93, "F2": -0.88}, "work_function_eV": {"clean": 5.0, "with_it": 4.76}, "d_band_centre_of_the_bonded_atoms_when_clean_eV": -0.72, "largest_move_of_a_slab_atom_Å": 0.12, "wavenumbers_cm-1": "120i 93 173 182 285 442", "structure_Å": "Al1 0.00 0.00 1.69; F2 2.42 -1.29 1.57; Al(s) 1.65 -1.25 -0.04; Al(s) -1.72 1.16 -0.10; Co(s) -0.84 -1.20 -0.12; Co(s) 0.80 1.13 -0.16"}}, "notes": ["No barrier was sought between the gas and its adsorbed state."], "run_times": ["a search for a fragment's poses with the learned potential PET-MAD (66 atoms): 99 s on 16 vCPUs (AMD EPYC).", "a search for a step's saddles with the learned potential PET-MAD (66 atoms): 951 s on 16 vCPUs (AMD EPYC).", "rev-vdW-DF2 search for a saddle and its ends in our DFT code, with the learned potential PET-MAD choosing the steps (66 atoms): 475 s on 16 vCPUs (Intel Xeon).", "rev-vdW-DF2 relaxation of a slab in our DFT code (64 atoms): 17 s on 16 vCPUs (AMD EPYC).", "rev-vdW-DF2 single point on a slab in our DFT code, with a search for lower electronic states, 3 runs (64 to 66 atoms): 11 to 761 s each on 16 vCPUs (AMD EPYC, Intel Xeon).", "r²SCAN+rVV10 single point on a slab in our DFT code, with a search for lower electronic states, 2 runs (64 to 66 atoms): 62 to 104 s each on 16 vCPUs (AMD EPYC).", "optB88-vdW single point on a slab in our DFT code, with a search for lower electronic states, 2 runs (64 to 66 atoms): 23 to 33 s each on 16 vCPUs (AMD EPYC, Intel Xeon).", "RPBE single point on a slab in our DFT code, with a search for lower electronic states, 2 runs (64 to 66 atoms): 15 to 28 s each on 16 vCPUs (AMD EPYC, Intel Xeon).", "searches for saddles and their ends with a learned potential, and not DFT (66 atoms): 11 s on one shared H100.", "rev-vdW-DF2 force constants of an adsorbate by finite differences in our DFT code (66 atoms): 91 s on 16 vCPUs (AMD EPYC)."]}